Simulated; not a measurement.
{"formula": "NbRh4Ga5", "space_group": "P4/mmm", "property": "optical response and colour of a metal", "method": {"name": "r²SCAN", "program": "dft", "known_error": "In our tests on 21 metals, its reflectance near 633 nm missed the measured one by 4 percentage points in the median, but by 19 to 28 in copper, TiN and AuAl₂, and in an earlier test by 38 in VN."}, "notes": ["The spectrum is that of independent particles, without local fields or spin–orbit coupling. The free electrons' damping isn't calculated, but taken as 0.1 eV. The transitions between bands are smeared by 0.1 eV, and their lifetimes, which would smooth peaks and dips, are left out.", "A reflectance is a flat surface's at normal incidence, and the colour is that of its mirror reflection in daylight. They and ε are means over polarisations. The film is free-standing and has that mean ε, and the sunlight is AM1.5G. The sphere is far smaller than the wavelength, and a value for a range is a mean over photon energy.", "The lowest plasmon is taken as the first energy at which ε₁ rises through zero with an ε₂ under 2, or under 5 if that zero is sharp. The strongest peak of energy loss can lie far higher. Over 8 eV ε₁ often grazes zero, so the plasmon can be many eV wide, and another zero could have counted. Its energy hasn't been tested against measurement."], "values": {"unscreened_plasma_energy_of_free_electrons_eV": 3.92, "least_unscreened_plasma_energy_over_polarisations_eV": 3.62, "polarisation_of_plasmon_and_onset": "across c", "lowest_plasmon_eV": 19.07, "interband_onset_eV": null, "reflectance_percent": {"450 nm": 46, "550 nm": 49, "633 nm": 52, "650 nm": 53}, "permittivity_at_633_nm": {"ε1": -0.63, "ε2": 18}, "interband_ε2": {"0.5 eV": 58, "0.75 eV": 33, "1 eV": 38, "1.25 eV": 32, "1.5 eV": 23, "2 eV": 17, "3 eV": 14, "5 eV": 6.0}, "plasmonic_quality_−ε1/ε2_at_633_nm": 0.04, "colour_CIELAB": {"L*": 76, "a*": 0, "b*": 3, "C*": 3}, "sunlight_absorbed_by_an_opaque_piece_percent": 43, "daylight_through_a_10_nm_film_percent": 27, "width_of_hyperbolic_range_eV": 0.0, "absorption_of_a_small_sphere_in_water_um2_per_um3": {"400 to 700 nm": 16, "700 to 1350 nm": 5.3}, "mean_interband_ε2_from_800_to_2500_nm": 35}, "structure": {"cell": {"a": 2.986, "c": 15.813}, "sites": [["Nb", "1a", 0, 0, 0], ["Rh", "2g", 0, 0, 0.2137], ["Rh", "2g", 0, 0, 0.4048], ["Ga", "1d", 0.5, 0.5, 0.5], ["Ga", "2h", 0.5, 0.5, 0.1179], ["Ga", "2h", 0.5, 0.5, 0.3081]], "relaxed_in": "r²SCAN", "starting_structure": "a calculated one from the Alexandria database"}, "ground_state": {"method": "r²SCAN", "program": "dft", "energy_above_hull_meV_per_atom": 25, "magnetic_order": "none"}, "notes_on_the_results": {"notes": ["The free electrons' plasma energy is 3.92 eV (4.1 across c and 3.6 along c). The plasmon is given for light polarised across c, where the crystal conducts best. That polarisation's ε₁ first rises through zero at 0.83 eV, but with an ε₂ of 35 that is too damped to count as a plasmon. The lowest zero that is sharp, or has little loss, is the plasmon at 19.07 eV.", "Up to 8 eV, the mean ε₂ of the transitions between bands has a local peak of 11 at 6.5 eV. For light polarised across c, the ε₂ of the transitions between bands is already over 1 at 0.3 eV, the lowest energy that is looked at, so no onset is given. A clear window, in which it stays under 1 just above the plasmon, is looked for only where the plasmon lies under 5 eV.", "At 633 nm, by axis, ε is 0.47 + 16i across c and −2.8 + 21i along c. Depending on the polarisation, it reflects 49% across c and 57% along c, a contrast of 8 points.", "Between 0.5 and 5 eV, a small sphere of it in water absorbs with its most prominent peak at 4.84 eV, where its cross-section for each volume is 58 μm² per μm³ and ε is −0.44 + 7.3i for the polarisation that absorbs most. The sphere's plasmon needs ε₁ near −3.5 and a small ε₂.", "From 1.93 eV to 2.58 eV, ε₁ is negative for one polarisation and positive for another, and that is the widest of several such stretches. But to count as hyperbolic it has to be larger in size than ε₂ in both, and no such range is 0.05 eV wide. Within that stretch it comes nearest at 2.11 eV, where ε is 2.1 + 16i across c and −2.5 + 18i along c."]}, "run_times": {"this_property": ["r²SCAN single point with independent-particle optics (10 atoms, 400 k-points, 143 bands, k·p interpolation between the k-points): 2.1 min on 4 vCPUs (AMD EPYC)."]}}